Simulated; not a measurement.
{"fragment": "cyclo[CCCH2CH2CH(O)CHCH2CH2]", "formula": "C8H10O", "face": "Ir(211)", "about": "Part of a network of reactions for the thermal atomic layer deposition of Ir on itself. The slab was cut from the crystal at rev-vdW-DF2's lattice (a = 3.859 Å), and is 8.5 Å thick, with its lowest 50% of atoms held. It has (111) terraces three atoms wide, between (100) steps. In rev-vdW-DF2's tests of this slab with Cl, CO and an adatom, a finer k-mesh than the energies' moved an energy of adsorption by up to 0.008 eV (0.4%), a wider cell (where the site was the same) by 0.009 eV (0.5%), and more held layers by 0.02 eV (1.2%), where the percentages are of those energies' mean size.", "method": "Plane-wave PAW DFT. rev-vdW-DF2 made the structures and vibrations, from starts that learned potentials proposed, and r²SCAN+rVV10, optB88-vdW and RPBE are single points on those structures. optB88-vdW is close kin to rev-vdW-DF2, so their agreement shows little, and RPBE has no dispersion, so it binds large fragments too weakly. A star marks what is adsorbed. Each fragment is alone in its cell on a clean face, where a film that grows is crowded and rough. Energies are electronic, with no zero-point energy unless they say so. The slab is Ir72, with its lowest 36 atoms held, in a cell of 1.09 nm² by 25 Å, with a dipole correction. Its k-mesh is 2×2 shifted for structures and 3×3 shifted for energies, which are extrapolated from a Gaussian smearing of 0.2 eV. Each energy had a search for lower electronic states. rev-vdW-DF2's also tested for a magnet, and the other methods have spin only where it found one. Free molecules and solids were relaxed in rev-vdW-DF2 too, in cells and meshes of their own, and each method has one cutoff for them and the slab. Atoms count as bonded within 1.22 times the sum of their covalent radii plus 0.1 Å, and hollows of different stacking aren't told apart. Wavenumbers are with the slab held still, so by the reduced mass the stretch of a bond to one of its atoms is too low, by up to about half where that atom is much the lighter.", "search": "The learned potential PET-MAD relaxed 112 starts, which were made by docking it at random sites. It then tried 96 changes to the lowest. Another learned potential relaxed 144 more starts. DFT relaxed 2 of the proposed structures.", "known_errors": ["Against 9 binding energies of H, O and small molecules on Ru, Rh and Ir, derived from measurements, the mean absolute error was 0.33 eV (29% of the mean size) in rev-vdW-DF2, 0.49 (43%) in r²SCAN+rVV10, 0.33 (29%) in optB88-vdW and 0.29 (25%) in RPBE. In rev-vdW-DF2, all of them were too strong. RPBE's error is mostly that of NH₃ and two alkanes, which it binds too weakly or not at all. In rev-vdW-DF2, 7 differences between them of over 0.2 eV (0.61 on average) were 25% off, and 100% had the right sign. So rev-vdW-DF2 missed our pass mark (0.2 eV and 25%, with differences under 50% off and 85% right in sign). Trends between faces are barely tested. No measured case had a halogen, a precursor or a large ligand, or was on Mo or a compound.", "A random 75 early fragments were searched again, about three times as hard and from another seed. In rev-vdW-DF2 that found a state over 0.1 eV lower (3% of a mean formation energy) in 6 of them, by at most 0.8 eV. The larger ones among them had had about 50 to 65 starts on PET-MAD, where later ones have 112."], "first_starts_that_became_something_else_on_PET-MAD": {"cyclo[C(O)CH2CH2CCCH2CH2CH]* + H*": 12, "[C]1[C][CH2][CH2][CH]2[O][CH]2[CH2][CH2]1*": 5, "cyclo[C(O)CH2CH2CCCH2CH2CH2]*": 5, "[O][CH]1[CH2][CH2][C]2[C][CH2][CH2][CH]21*": 1, "others": 3}, "formation_energy_eV": {"reaction": "H2O(g) + 8 CH4(g) → cyclo[CCCH2CH2CH(O)CHCH2CH2]* + 12 H2(g)", "rev-vdW-DF2": 5.92, "r²SCAN+rVV10": 6.49, "optB88-vdW": 5.97, "RPBE": 9.16, "range": "3.24 eV, 47% of their mean size (0.57 eV without RPBE)", "signs": "agree"}, "in_rev-vdW-DF2": {"bonded": "O to 1 Ir; C to 1 Ir; C to 2 Ir (×2)", "bonds_to_the_slab_Å": {"O1–Ir(s)": [1.93], "C4–Ir(s)": [2.14], "C12–Ir(s)": [2.01, 2.2], "C13–Ir(s)": [2.07, 2.15]}, "own_bonds_Å": {"O1–C2": 1.43, "C2–C4": 1.53, "C4–C6": 1.53, "C6–C9": 1.55, "C9–C12": 1.52, "C12–C13": 1.44, "C13–C14": 1.52, "C2–C17": 1.53, "C14–C17": 1.54}, "bader_charge_e": -0.71, "bader_charges_e": {"O1": -0.91, "C2": 0.49, "C4": -0.1, "C6": 0.04, "C9": 0.03, "C12": -0.24, "C13": -0.2, "C14": 0.03, "C17": 0.04}, "work_function_eV": {"clean": 5.53, "with_it": 4.55}, "d_band_centre_of_the_bonded_atoms_when_clean_eV": -1.98, "largest_move_of_a_slab_atom_Å": 0.22, "wavenumbers_cm-1": "88 123 136 195 224 255 283 324 332 368 406 463 491 538 554 629 656 723 763 815 823 849 875 914 950 969 1006 1026 1045 1063 1091 1130 1164 1176 1203 1237 1252 1265 1269 1293 1305 1314 1328 1388 1413 1418 1448 2824 2874 2896 2917 2933 2952 2955 2960 2978 2989", "structure_Å": "O1 0.00 0.00 1.96; C2 -0.94 0.72 2.76; H3 -0.95 0.18 3.74; C4 -2.36 0.66 2.21; H5 -2.68 -0.39 2.21; C6 -3.36 1.51 3.00; H7 -3.23 1.34 4.09; H8 -4.37 1.16 2.74; C9 -3.28 3.02 2.68; H10 -2.59 3.57 3.34; H11 -4.27 3.48 2.82; C12 -2.83 3.17 1.23; C13 -1.45 3.11 0.86; C14 -0.33 3.12 1.89; H15 -0.25 4.15 2.29; H16 0.62 2.94 1.35; C17 -0.40 2.12 3.07; H18 -0.99 2.53 3.90; H19 0.63 2.00 3.45; Ir(s) -0.23 -0.34 0.08; Ir(s) -2.38 1.30 0.17; Ir(s) -4.44 3.20 0.03; Ir(s) -0.92 3.22 -1.13"}, "run_times": ["a search for a fragment's poses with the learned potential PET-MAD (91 atoms): 1,188 s on 16 vCPUs (Intel Xeon).", "relaxations with a learned potential, and not DFT (91 atoms): 27 s on one shared H100.", "rev-vdW-DF2 relaxation of a slab, 3 runs (72 to 91 atoms): 37 to 325 s each on 16 vCPUs (AMD EPYC, Intel Xeon).", "rev-vdW-DF2 single point on a slab, with a search for lower electronic states, 3 runs (72 to 91 atoms): 23 to 878 s each on 16 vCPUs (AMD EPYC, Intel Xeon).", "r²SCAN+rVV10 single point on a slab, with a search for lower electronic states, 2 runs (72 to 91 atoms): 120 to 357 s each on 16 vCPUs (AMD EPYC, Intel Xeon).", "optB88-vdW single point on a slab, with a search for lower electronic states, 2 runs (72 to 91 atoms): 48 to 68 s each on 16 vCPUs (AMD EPYC).", "RPBE single point on a slab, with a search for lower electronic states, 2 runs (72 to 91 atoms): 37 to 155 s each on 16 vCPUs (AMD EPYC, Intel Xeon).", "rev-vdW-DF2 force constants of an adsorbate by finite differences in the DFT code, 4 runs (91 atoms): 633 to 1,602 s each on 16 vCPUs (AMD EPYC, Intel Xeon)."]}